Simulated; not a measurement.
{"material": "Y3Ge5", "space_group": "Fdd2 (43)", "method": "Plane-wave PAW DFT in our DFT code, on a perfect, fully ordered crystal, which may really be disordered, or stable only at another pressure or temperature. The main method, r²SCAN, relaxed it at 0 K within its space group, and searched its primitive cell for a lower electronic or magnetic state. Its Fermi surface is in r²SCAN, PBEsol, LAK (the meta-GGA of Lebeda, Aschebrock and Kümmel), HSE06 and r²SCAN with spin–orbit coupling, all from that structure and any moments, with no further search. Spin–orbit coupling is left out unless it's named. The interpolated bands were cut into sheets at a row of energies, for a thermal mean at 295 K, and Chambers's formula was summed over the electrons' semiclassical orbits on them, without magnetic breakdown. Except in any section on phonons, the scattering isn't calculated. Every state is assumed to have either the same mean free path λ or the same relaxation time, whose size then cancels from the weak-field Hall coefficient. In r²SCAN with spin–orbit coupling the sheets are the program's coarser ones, since the run with the usual ones failed. The Hall tensors for assumed scattering in r²SCAN with spin–orbit coupling, at 295 K, and any bands' parts of them, come instead from further runs, in which our own code summed the weak-field limit of Chambers's formula over the sheets' triangles, with no orbits. Those sheets were cut at the usual accuracy, though in r²SCAN with spin–orbit coupling without the program's optional refinement.", "definitions": "The Hall tensor R is that of E = (R B) × J, and is negative for electrons. Its mean is a third of its trace. The Hall density is 1/|eR|, from that mean, and counts the carriers only for a single round pocket. ρλ is the resistivity times an equal path, and its mean is that of the mean conductivity. The Hall mobility is the size of the mean R over the mean resistivity, so in an anisotropic metal it mixes directions. It's left out where the anisotropy is extreme, or puts it above the mobility for every choice of axes. The ballistic conductance is per area of the named plane. x lies along a, y in the plane of a and b, and z at right angles to both.", "tests": "Our tests, as shares of a Hall tensor's largest component (or of 0.5e-10 m³/C, if that is more), for assumed scattering: in the main method, finer meshes and sheets moved about 4,000 metals' tensors at 0 K by a median 0.3%, about one in 100 by over 10%, and the worst by 56%. Our own sum over the triangles stands in for the orbits where the usual sheets failed, where ρλ differs over tenfold between directions, or where the tensors at 0 and 295 K lie very far apart. In PBEsol, VASP with BoltzTraP2 repeated 131 cells of up to 8 atoms within a median 2.5% for equal paths and 5% for equal times, though a tenth were over about 20% off, and the worst 73%. The finer settings moved the mean transverse magnetoresistance at 100 T nm by a median 0.3% of itself and up to 20%, where it's over 0.001%. HSE06's k-mesh is twice as coarse as the others', and neither it nor the phonons' meshes were tested.", "lab_check": "Our Hall coefficients missed their lab check, which was fixed beforehand for equal paths. In 15 nonmagnetic compounds at room temperature, two of them silicides and none an aluminide, the main method's differed from the measured ones by a median 59%, with one sign wrong, and 5 of 14 elements' signs were wrong too. For equal times the compounds' differed by 57%, with no sign wrong. With the phonons' own scattering they differed by 39%, with no sign wrong, in the 14 that gave a value. Most of the measurements are of films or were read off figures, and three doubtful ones were left out. Other studies of three of our worst misses, which we looked for only afterwards, differ from those used by up to tenfold and lie nearer to ours, so these figures may overstate our errors up to twofold.", "series": ["The Ge–Y system: Hall coefficients"], "doubts": ["Some of these results are doubtful; see the notes after them."], "with_the_phonons'_scattering": "Its phonons weren't calculated, so its stability is unchecked too.", "Hall_coefficient_at_295_K_for_assumed_scattering_1e-10_m3_C": {"r²SCAN": {"equal_mean_free_paths": {"field along a": 6.31, "field along b": 7.32, "field along c": 2.06, "mean": 5.23}, "equal_relaxation_times": {"field along a": 1.31, "field along b": -0.637, "field along c": 9.14, "mean": 3.27}}, "PBEsol": {"equal_mean_free_paths": {"field along a": 6.38, "field along b": 6.71, "field along c": 1.83, "mean": 4.97}, "equal_relaxation_times": {"field along a": 3.19, "field along b": 0.628, "field along c": 8.59, "mean": 4.14}}, "LAK": {"equal_mean_free_paths": {"field along a": 7.24, "field along b": 9.53, "field along c": 1.54, "mean": 6.11}, "equal_relaxation_times": {"field along a": 3.68, "field along b": 2.58, "field along c": 8.74, "mean": 5.0}}, "HSE06": {"equal_mean_free_paths": {"field along a": 7.18, "field along b": 11.2, "field along c": 1.6, "mean": 6.67}, "equal_relaxation_times": {"field along a": 3.46, "field along b": 2.73, "field along c": 8.73, "mean": 4.97}}, "r²SCAN with spin–orbit coupling": {"equal_mean_free_paths": {"field along a": 6.64, "field along b": 7.68, "field along c": 1.76, "mean": 5.36}, "equal_relaxation_times": {"field along a": 1.24, "field along b": -0.595, "field along c": 8.78, "mean": 3.14}}}, "its_mean_for_equal_paths": {"sign": "All 5 methods with a value have it positive, though they share that assumption.", "range_across_methods_1e-10_m3_C": 1.7, "as_percent_of_their_mean_size": 30.0}, "from_that_mean": {"r²SCAN": {"sign": "as of holes", "Hall_density_1e22_per_cm3": 1.19, "Hall_density_per_atom": 0.257, "Hall_mobility_for_each_nm_of_path_cm2_V_s": 1.66}, "PBEsol": {"sign": "as of holes", "Hall_density_1e22_per_cm3": 1.26, "Hall_density_per_atom": 0.27, "Hall_mobility_for_each_nm_of_path_cm2_V_s": 1.76}, "LAK": {"sign": "as of holes", "Hall_density_1e22_per_cm3": 1.02, "Hall_density_per_atom": 0.22, "Hall_mobility_for_each_nm_of_path_cm2_V_s": 2.02}, "HSE06": {"sign": "as of holes", "Hall_density_1e22_per_cm3": 0.936, "Hall_density_per_atom": 0.201, "Hall_mobility_for_each_nm_of_path_cm2_V_s": 2.18}, "r²SCAN with spin–orbit coupling": {"sign": "as of holes", "Hall_density_1e22_per_cm3": 1.16, "Hall_density_per_atom": 0.251, "Hall_mobility_for_each_nm_of_path_cm2_V_s": 1.7}}, "by_band_in_r²SCAN_for_equal_paths": {"about": "The bands near the Fermi level, upwards in energy, but for those with next to no part. Two that a screw axis sticks together on a face of the zone count as one.", "bands": [{"percent_of_the_conductivity": 0.8, "part_of_the_mean_Hall_coefficient_1e-10_m3_C": 0.856}, {"percent_of_the_conductivity": 2.2, "part_of_the_mean_Hall_coefficient_1e-10_m3_C": 1.7}, {"percent_of_the_conductivity": 54.4, "part_of_the_mean_Hall_coefficient_1e-10_m3_C": 11.5}, {"percent_of_the_conductivity": 41.0, "part_of_the_mean_Hall_coefficient_1e-10_m3_C": -7.49}, {"percent_of_the_conductivity": 1.5, "part_of_the_mean_Hall_coefficient_1e-10_m3_C": -1.35}]}, "magnetoresistance": {"about": "The rise of the resistivity in a field, in % and to no finer than 0.001, for equal paths. It depends only on the field times the path. A mean is over fields and currents along x, y and z. These values have no lab check.", "transverse_mean": {"r²SCAN": {"100 T nm": 3.6, "1000 T nm": 75.0}, "PBEsol": {"100 T nm": 3.6, "1000 T nm": 77.0}, "LAK": {"100 T nm": 3.6, "1000 T nm": 71.0}, "HSE06": {"100 T nm": 3.1, "1000 T nm": 66.0}, "r²SCAN with spin–orbit coupling": {"100 T nm": 3.5, "1000 T nm": 75.0}}, "longitudinal_mean": {"r²SCAN": {"100 T nm": 1.2, "1000 T nm": 16.0}, "PBEsol": {"100 T nm": 1.2, "1000 T nm": 17.0}, "LAK": {"100 T nm": 1.2, "1000 T nm": 17.0}, "HSE06": {"100 T nm": 1.1, "1000 T nm": 16.0}, "r²SCAN with spin–orbit coupling": {"100 T nm": 1.2, "1000 T nm": 16.0}}, "in_r²SCAN_at_100_T_nm": {"field along x": {"current along x": 1.3, "current along y": 1.7, "current along z": 4.5}, "field along y": {"current along x": 2.5, "current along y": 0.61, "current along z": 4.0}, "field along z": {"current along x": 5.6, "current along y": 3.4, "current along z": 1.8}}}, "Fermi_surface": {"r²SCAN": {"rho_lambda_1e-16_ohm_m2": {"along a": 36.9, "along b": 19.3, "along c": 60.5, "mean": 31.4}, "mean_speed_1e5_m_s": 4.51, "ballistic_conductance_1e15_S_m2": {"(001)": 0.143, "(100)": 0.207, "(010)": 0.319, "(110)": 0.224, "(101)": 0.208, "(011)": 0.242, "(111)": 0.221}}, "PBEsol": {"rho_lambda_1e-16_ohm_m2": {"along a": 29.5, "along b": 18.4, "along c": 55.3, "mean": 28.2}, "mean_speed_1e5_m_s": 4.19, "ballistic_conductance_1e15_S_m2": {"(001)": 0.159, "(100)": 0.249, "(010)": 0.343, "(110)": 0.264, "(101)": 0.247, "(011)": 0.26, "(111)": 0.257}}, "LAK": {"rho_lambda_1e-16_ohm_m2": {"along a": 34.0, "along b": 19.2, "along c": 56.5, "mean": 30.3}, "mean_speed_1e5_m_s": 4.55, "ballistic_conductance_1e15_S_m2": {"(001)": 0.151, "(100)": 0.22, "(010)": 0.324, "(110)": 0.237, "(101)": 0.221, "(011)": 0.248, "(111)": 0.234}}, "HSE06": {"rho_lambda_1e-16_ohm_m2": {"along a": 33.7, "along b": 19.5, "along c": 58.2, "mean": 30.5}, "mean_speed_1e5_m_s": 5.06, "ballistic_conductance_1e15_S_m2": {"(001)": 0.147, "(100)": 0.22, "(010)": 0.319, "(110)": 0.236, "(101)": 0.221, "(011)": 0.244, "(111)": 0.233}}, "r²SCAN with spin–orbit coupling": {"rho_lambda_1e-16_ohm_m2": {"along a": 37.1, "along b": 19.4, "along c": 60.8, "mean": 31.6}, "mean_speed_1e5_m_s": 4.47, "ballistic_conductance_1e15_S_m2": {"(001)": 0.142, "(100)": 0.205, "(010)": 0.317, "(110)": 0.223, "(101)": 0.207, "(011)": 0.24, "(111)": 0.22}}}, "at_0_K": {"Hall_coefficient_1e-10_m3_C": {"r²SCAN": {"equal_mean_free_paths": {"field along a": 6.17, "field along b": 5.8, "field along c": 4.59, "mean": 5.52}, "equal_relaxation_times": {"field along a": 1.69, "field along b": -0.083, "field along c": 10.2, "mean": 3.94}}}, "largest_change_of_a_component_with_finer_meshes_and_sheets_in_r²SCAN": {"equal_mean_free_paths": {"1e-10_m3_C": 0.004, "percent_of_the_largest_component": 0.1}, "equal_relaxation_times": {"1e-10_m3_C": 0.029, "percent_of_the_largest_component": 0.3}}}, "copper_calculated_likewise": {"Hall_coefficient_at_295_K_1e-10_m3_C": {"with_the_phonons'_scattering": {"r²SCAN": -0.399, "PBEsol": -0.389, "RPBE": -0.477}, "equal_mean_free_paths": {"r²SCAN": -0.357, "PBEsol": -0.358, "LAK": -0.35, "HSE06": -0.375}, "equal_relaxation_times": {"r²SCAN": -0.452, "PBEsol": -0.453, "LAK": -0.444, "HSE06": -0.472}}, "transverse_magnetoresistance_at_100_T_nm_percent": {"r²SCAN": 0.027, "PBEsol": 0.027, "LAK": 0.027, "HSE06": 0.028}}, "structure_in_r²SCAN": {"conventional_cell": {"lengths_A": [5.7706, 17.3503, 13.7535], "angles_deg": [90.0, 90.0, 90.0]}, "primitive_vectors_A": [[0.0, 8.6751, 6.8767], [2.8853, 0.0, 6.8767], [2.8853, 8.6751, 0.0]], "fractional_sites": [["Y", 0.9999, 0.9999, 0.0001], ["Y", 0.2499, 0.2499, 0.2501], ["Y", 0.6635, 0.3513, 0.6714], ["Y", 0.3513, 0.6635, 0.3137], ["Y", 0.5786, 0.9363, 0.5865], ["Y", 0.9363, 0.5786, 0.8987], ["Ge", 0.4438, 0.4438, 0.5562], ["Ge", 0.6938, 0.6938, 0.8062], ["Ge", 0.2516, 0.9214, 0.0737], ["Ge", 0.9214, 0.2516, 0.7533], ["Ge", 0.1763, 0.4967, 0.9984], ["Ge", 0.4967, 0.1763, 0.3286], ["Ge", 0.0338, 0.7778, 0.3351], ["Ge", 0.7778, 0.0338, 0.8533], ["Ge", 0.9149, 0.3967, 0.2162], ["Ge", 0.3967, 0.9149, 0.4722]]}, "notes_on_the_results": {"doubts": ["In HSE06 the program warned of a possible lower state, with a gap or unpaired spins, though true metals can get that warning too. None was searched for.", "For a field along at least one axis, the Hall coefficient's sign depends on the scattering.", "In r²SCAN its bands' parts of the mean Hall coefficient for equal paths nearly cancel, so unequal scattering could change even its sign.", "In r²SCAN its ρλ differs 3.1-fold between directions, so a polycrystal's Hall coefficient can lie far from this mean."]}, "run_times": ["r²SCAN relaxation of the crystal, with a search for lower electronic states, in our DFT code (16 atoms): 784 s on 32 vCPUs (Intel Xeon).", "r²SCAN Fermi sheets at 295 K, with their orbits in a magnetic field, in our DFT code (16 atoms): 735 s on 16 vCPUs (Intel Xeon).", "r²SCAN Fermi sheets at 0 K, with their orbits in a magnetic field, in our DFT code, 2 runs (16 atoms): 87 to 306 s each on 16 vCPUs (AMD EPYC, Intel Xeon).", "PBEsol Fermi sheets at 295 K, with their orbits in a magnetic field, in our DFT code (16 atoms): 482 s on 16 vCPUs (Intel Xeon).", "LAK Fermi sheets at 295 K, with their orbits in a magnetic field, in our DFT code (16 atoms): 820 s on 16 vCPUs (Intel Xeon).", "HSE06 Fermi sheets at 295 K, with their orbits in a magnetic field, in our DFT code (16 atoms): 1,142 s on 16 vCPUs (Intel Xeon).", "r²SCAN with spin–orbit coupling Fermi sheets at 295 K, with their orbits in a magnetic field, in our DFT code, in which at least one calculation stopped for want of memory: 547 s on 16 vCPUs (AMD EPYC).", "r²SCAN with spin–orbit coupling Fermi sheets at 295 K, with their orbits in a magnetic field, in our DFT code (16 atoms): 534 s on 16 vCPUs (Intel Xeon).", "r²SCAN with spin–orbit coupling Fermi sheets at 295 K, for the sum over their triangles, in our DFT code (16 atoms): 727 s on 16 vCPUs (Intel Xeon)."]}